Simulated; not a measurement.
{"formula": "BaSnBr6", "space_group": "C2/m", "property": "relaxed structure and formation energy", "method": {"name": "r²SCAN+rVV10", "program": "dft"}, "notes": ["The values with spin–orbit coupling rest on a further run, with no atom moved. All the others leave it out.", "The hull is built from a list of measured and predicted phases of these elements, in the same method. Most of those were relaxed by a learned potential and then loosely by DFT, which in a few left the potential's cell as it was.", "A label such as Br1 counts that element's sites, in the structure's order.", "The formation energy is relative to bcc Ba, grey Sn and solid Br₂.", "Our list of phases has no other structure of this formula, so none was compared.", "The gap of a halide in r²SCAN+rVV10 is typically 25 to 35% too narrow, by our tests."], "values": {"formation_energy_eV_per_atom": -1.364, "energy_above_hull_meV_per_atom": 60, "cohesive_energy_eV_per_atom": 3.19, "band_gap_eV": 1.16, "gap_is_direct": true, "least_direct_gap_eV": 1.16, "density_g_per_cm3": 4.65, "volume_Å3_per_atom": 32.82, "magnetic_order": "none", "formation_energy_with_spin_orbit_eV_per_atom": -1.36, "band_gap_with_spin_orbit_eV": 1.17, "least_direct_gap_with_spin_orbit_eV": 1.17, "dimensions_of_bonding": 3, "is_polar": false, "nearest_neighbours_Å": {"Sn–Br": 2.6, "Ba–Br": 3.45}, "neighbours": {"Ba": "12 Br at 3.45 to 3.94 Å", "Sn": "6 Br (4 at 2.60 and 2 at 2.62 Å) [SnBr₆ octahedron, angles 87 to 93°]", "Br1": "1 Sn at 2.62 Å and 2 Ba at 3.53 and 3.61 Å", "Br2": "1 Sn at 2.60 Å and 2 Ba at 3.45 and 3.94 Å"}, "lowest_mixture_of_other_formulas": [{"formula": "SnBr4", "space_group": "P2_1/c", "share_of_atoms": 0.625, "formation_energy_eV_per_atom": -0.744, "structure_is_from": "the Materials Project"}, {"formula": "BaBr2", "space_group": "Pnma", "share_of_atoms": 0.375, "formation_energy_eV_per_atom": -2.556, "structure_is_from": "the Materials Project"}], "energy_above_that_mixture_meV_per_atom": 60}, "structure": {"cell": {"a": 8.195, "b": 10.541, "c": 6.358, "beta": 107.06}, "sites": [["Ba", "2a", 0, 0, 0], ["Sn", "2d", 0, 0.5, 0.5], ["Br", "4i", 0.206, 0, 0.5849], ["Br", "8j", 0.1292, 0.3277, 0.7953]], "relaxed_in": "r²SCAN+rVV10", "before_relaxation": {"source": "a calculated one from the Alexandria database", "space_group": "C2/m", "cell": {"a": 8.843, "b": 12.866, "c": 7.151, "beta": 120.13}, "sites": [["Ba", "2a", 0, 0, 0], ["Sn", "2d", 0, 0.5, 0.5], ["Br", "4i", 0.2132, 0, 0.5346], ["Br", "8j", 0.1454, 0.3545, 0.8043]]}}, "notes_on_the_results": {"notes": ["DFT reaches this structure both by itself and after a learned potential has taken the relaxation's first steps. No distortion of lower symmetry was looked for, except any that an order of spins or orbitals brings, so the crystal may be unstable against one.", "Through its 12 Br, Ba shares faces with 2 Sn, edges with 6 Ba, and corners with 6 Sn. Through its 6 Br, Sn shares faces with 2 Ba, and corners with 6 Ba.", "The crystal's strongest bonds, judged by their lengths, formed chains before its relaxation, and now form a three-dimensional network. A bond that joins them, Ba–Br, has shortened from 4.57 to 3.53 Å.", "No moments survive from a start with parallel spins.", "The band gap is direct, at Γ."], "on_the_method": {"known_error": "On compounds with a large volume per atom in our tests, it missed measured formation enthalpies by 0.06 eV per atom and volumes by 1.7% on average. Its competing phases and elements may have used any of our builds. Put on one zero, their energies agreed within 0.13 meV per atom in nine of ten, but about one magnetic run in fifty ended in another state."}}, "run_times": {"relaxation_and_ground_state": ["The learned potential PET-MAD, first guess at the structure, which DFT may not use (8 atoms): 15 s on 4 vCPUs (AMD EPYC).", "r²SCAN+rVV10 single point, 3 runs (8 atoms): from 9 s (3×3×3 k-mesh) to 18 s (36 k-points, spin-polarised) on 4 vCPUs (Intel Xeon), summing to 44 s.", "r²SCAN+rVV10 relaxation, 4 runs (8 atoms): from 18 s (3×3×3 k-mesh, 7 steps) to 23 s (40 k-points, 4 steps) on 4 vCPUs (Intel Xeon), summing to 82 s.", "r²SCAN+rVV10 relaxation (8 atoms, 160 k-points, 4 steps): 27 s on 16 vCPUs (Intel Xeon).", "r²SCAN+rVV10 single point with band energies (8 atoms, 40 k-points, bands at 91 k-points): 6 s on 16 vCPUs (AMD EPYC).", "r²SCAN+rVV10 single point with band energies (8 atoms, 40 k-points, bands at 5 k-points): 12 s on 4 vCPUs (Intel Xeon).", "r²SCAN+rVV10+SOC single point with band energies (8 atoms, 3×3×3 k-mesh, bands at 11 k-points): 10 s on 16 vCPUs (Intel Xeon).", "Together these used 22 vCPU-minutes."]}}